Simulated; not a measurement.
{"formula": "Nb3VSe6", "space_group": "P6_322", "property": "band gap", "method": {"name": "HSE06, without phonons or spin–orbit coupling", "program": "dft", "known_error": "In our tests HSE06 left no gap in two magnets that are measured to have one of about 1 eV or more."}, "notes": ["The calculation keeps the crystal's symmetry, so it could miss a gap that needs orbitals or charges to order, or atoms to pair.", "The remaining notes are on the crystal's structure and ground state.", "Without a U, r²SCAN can turn an insulating sulfide or selenide with moments into a metal, as r²SCAN did GaV₄S₈ in our tests, though most such metals had no gap in HSE06 either.", "r²SCAN can give a metal moments that are too large, or that the real one lacks, and can choose the wrong order."], "caution": "The crystal's structure or ground state is in some doubt; see the notes after the results.", "structure": {"cell": {"a": 6.056, "c": 12.797}, "sites": [["Nb", "2a", 0, 0, 0], ["Nb", "4f", "1/3", "2/3", 0.5001], ["V", "2c", "1/3", "2/3", 0.25], ["Se", "12i", 0.002, 0.3327, 0.8706]], "relaxed_in": "r²SCAN", "starting_structure": "a calculated one from the Materials Project"}, "values": {"band_gap_eV": 0.0}, "ground_state": {"method": "r²SCAN", "program": "dft", "energy_above_hull_meV_per_atom": 0, "band_gap_eV": 0.0, "magnetic_order": "ferromagnetic", "kind_of_order_is_decided_in_this_method": false}, "notes_on_the_results": {"notes": ["The valence and conduction bands overlap, by at least 0.16 eV.", "It isn't counted as a half-metal in HSE06: the majority spin has a gap of 0.10 eV, but the Fermi level lies at or beyond its upper edge.", "The remaining notes are on the crystal's structure and ground state.", "The magnetic order is undecided, since the lowest states are too close to rank with confidence."]}, "run_times": {"this_property": ["HSE06 single point with band energies, 3 runs (20 atoms, 75 k-points, spin-polarised): from 4.4 min (bands at 1 k-point) to 15 min (bands at 7 k-points) on 32 vCPUs (AMD EPYC), summing to 29 min.", "PBEsol+U single point, 3 runs (20 atoms, 18 k-points, spin-polarised): 1.7 to 4.8 min each on 4 vCPUs (AMD EPYC), summing to 9.1 min.", "PBEsol+U search for the lowest filling of the orbitals (20 atoms, 18 k-points, spin-polarised, light settings): 3.4 min on 16 vCPUs (AMD EPYC).", "PBEsol+U single point (20 atoms, 18 k-points, spin-polarised): 61 s on 4 vCPUs (AMD EPYC).", "Together these used 17 vCPU-hours."]}}